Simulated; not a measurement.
{"material": "amorphous Y₂O₃", "defect": "Cr in place of Y", "method": "These results are calculated by density functional theory, in the hybrid HSE06 unless a key names another functional. The film is modelled by 6 periodic cells, with no surface, which were chosen from 12 for a low energy and a wide gap. First the learned potential PET-MAD-S 1.6 quenched them from the melt at about 600 K/ps, with springs to keep hot anions from pairing. r²SCAN then aged each by keeping whichever of over 100 local disturbances lowered it, and r²SCAN+rVV10 relaxed it to zero stress. Plain r²SCAN then relaxed its atoms once more. Each site is a random Y atom of a cell. The film only relaxes about the defect, and isn't melted or annealed with it, so an impurity that was there during growth may be bonded otherwise. Our plane-wave PAW DFT code relaxed each charge at fixed volume and spin, first in r²SCAN (500 eV) from distorted starts and from the neighbouring charges' structures, and then in HSE06 (450 eV) from the best of those, at the k-point (¼, ¼, ¼), with Γ too for the band edges. Spin–orbit coupling and zero-point motion are left out. Charged cells have Kumagai and Oba's correction, and vertical levels that of Gake et al., both in our own code, with the film's dielectric constants from perturbation theory in r²SCAN, at Γ in one to three of its cells.", "known_error": "In our tests, mostly on vacancies, H and main-group guests in oxides and nitrides, a site's thermodynamic level in HSE06 moved by 0.05 eV in VASP at the same structures (root mean square), by 0.2 in a cell four times as large, and by 0.2 with 60% more starts, which moved a mean of six sites by 0.1. Most hardly moved, and a few by 1 eV or more. Those starts moved HSE06's vertical levels by 0.4 eV, and formation energies in both HSE06 and r²SCAN by 0.2, apart from two sites in Si₃N₄. Where we compared them, HSE06's gaps of such cells lay from about 1.5 eV under measured ones (SiO₂ and AlN) to about 1 over (Nb₂O₅), so whether a level near an edge is in a real film's gap isn't settled.", "check_against_measurements": "In HSE06, eleven vertical levels in amorphous oxides were 0.9 eV from measured absorption, photoemission and detrapping energies (root mean square), which misses our bar of 0.6, though an absorption also has the attraction that these leave out. The error in a change was 1.2 eV, against 2.1 for predicting none. HSE06's thermodynamic levels in two silicate glasses failed against redox potentials in melts: under 80% of pairs were in order, and changes were worse than predicting none. A melt compensates each charge and these cells don't, and the errors follow the defect's charge, by about 1 eV for each unit.", "definitions": "A level is the Fermi level at which two relaxed charges are equal in energy, whatever barrier lies between them. A vertical level keeps the atoms of its first charge, and has no attraction between electron and hole. Each method's edges are its own highest filled and lowest empty levels of the same cell with nothing added. They can be tail states, and they and the film's own traps can lie on the miscoordinated atoms that a fast quench leaves. U is the level at which a charge gains an electron less that at which it loses one. It is given only at sites where every carrier is on or beside the defect, and the spin on the Cr changes in both steps with no bond between anions made or broken, so its mean needn't be the difference of the mean levels. A carrier counts as spread if under about half of it lies in a sphere of 15 atoms' volume. So small a cell can't hold a shallow, hydrogen-like state. A state with no unpaired electron is spin-restricted. Each method has its own state of each charge, which is the lowest that it found, except that one with a spread carrier has to be 0.7 eV lower to count, and one with a carrier trapped elsewhere 0.5 eV. Charges that weren't tried can be lower, as the film itself can trap further carriers. A bond is any contact within 0.45 Å of the covalent radii's sum that no third atom bridges at over 80°. Formation energies have the Fermi level at the method's own valence edge, and exchange atoms with bcc Cr and hcp Y. They leave out what the glass itself gained, where undoing the defect shows a gain. If the Cr held all the change, its formal valence would be the charge plus 3. An atom's spin or share is that in its Voronoi cell.", "charges_tried": ["+3", "+2", "+1", "0", "−1"], "site": "5 of 6", "place_angstrom": [1.29, 2.04, 7.31], "bonds_of_the_Y_that_was_there_in_r2scan": "O at 2.15, O at 2.21, O at 2.24, O at 2.25, O at 2.29, O at 2.68 Å", "the_host_cells_atoms_by_number_of_bonds_in_r2scan": {"O": {"3": 5, "4": 52, "5": 5, "6": 1}, "Y": {"5": 7, "6": 26, "7": 9}}, "structure_before_relaxing_made_from_the_r2scan_host": {"lattice_angstrom": [[11.606, -0.071, -0.115], [-0.07, 11.748, 0.019], [-0.113, 0.019, 11.492]], "positions_angstrom": {"O1": [10.02, 11.46, 0.29], "O2": [5.83, 6.68, 4.53], "O3": [5.12, 6.99, 0.14], "O4": [5.86, 2.16, 5.34], "O5": [7.75, 8.79, 0.05], "O6": [5.95, 8.96, 6.65], "O7": [10.16, 11.5, 8.87], "O8": [7.33, 9.49, 8.81], "O9": [3.07, 3.75, 8.38], "O10": [5.1, 6.6, 9.06], "O11": [9.35, 2.87, 2.49], "O12": [8.07, 8.99, 4.51], "O13": [7.64, 5.45, 11.16], "O14": [9.3, 3.18, 8.11], "O15": [1.24, 4.76, 2.59], "O16": [7.51, 0.63, 9.1], "O17": [7.93, 6.79, 2.24], "O18": [1.16, 11.25, 11.47], "O19": [6.03, 9.17, 2.44], "O20": [0.23, 3.73, 6.17], "O21": [3.71, 4.1, 11.32], "O22": [0.75, 6.33, 7.71], "O23": [4.55, 1.02, 8.85], "O24": [3.56, 6.6, 2.32], "O25": [1.36, 7.39, 4.32], "O26": [1.28, 2.33, 0.4], "O27": [5.48, 4.69, 6.63], "O28": [10.47, 6.17, 4.54], "O29": [8.05, 6.95, 6.63], "O30": [3.5, 7.1, 6.79], "O31": [1.9, 6.81, 10.3], "O32": [2.93, 2.12, 5.91], "O33": [4.46, 9.83, 8.83], "O34": [0.55, 2.98, 9.22], "O35": [1.55, 0.53, 8.9], "O36": [5.76, 4.65, 2.21], "O37": [11.71, 2.28, 3.41], "O38": [7.71, 11.38, 6.36], "O39": [3.32, 11.13, 2.91], "O40": [9.93, 2.49, 11.21], "O41": [8.01, 4.54, 4.17], "O42": [1.34, 8.44, 1.75], "O43": [7.36, 2.76, 0.34], "O44": [10.38, 8.77, 10.64], "O45": [3.64, 4.59, 4.29], "O46": [10.52, 8.72, 7.36], "O47": [6.99, 11.58, 0.38], "O48": [9.33, 1.84, 5.33], "O49": [1.23, 9.65, 5.9], "O50": [4.47, 11.13, 6.07], "O51": [4.02, 9.57, 11.51], "O52": [10.23, 5.37, 1.35], "O53": [5.89, 11.7, 3.49], "O54": [3.1, 2.28, 2.96], "O55": [11.45, 0.51, 6.31], "O56": [3.75, 8.88, 4.64], "O57": [10.14, 8.36, 1.98], "O58": [1.7, 9.36, 8.74], "O59": [6.21, 3.4, 9.33], "O60": [-1.37, 5.92, 9.82], "O61": [0.49, 11.15, 2.89], "O62": [3.98, 0.79, 0.1], "O63": [8.89, 11.62, 3.09], "Y64": [11.05, 4.48, 8.16], "Y65": [5.9, 6.76, 6.98], "Y66": [10.87, 0.44, 4.15], "Y67": [3.0, 7.7, 0.5], "Y68": [3.5, 4.34, 1.99], "Y69": [5.75, 9.66, 4.62], "Y70": [9.14, 1.1, 7.5], "Y71": [5.92, 11.11, 7.82], "Y72": [2.93, 10.94, 10.0], "Y73": [8.73, 1.19, 1.16], "Y74": [2.66, 2.59, 10.25], "Y75": [5.09, 10.95, 1.5], "Y76": [8.31, 9.07, 6.86], "Y77": [11.31, 3.44, 1.38], "Y78": [1.81, 3.44, 4.46], "Y79": [5.71, 8.55, 10.22], "Y80": [5.97, 1.46, 10.52], "Y81": [1.9, 9.57, 3.72], "Y82": [8.55, 10.51, 10.28], "Y83": [10.03, 3.69, 4.56], "Y84": [9.22, 7.06, 0.11], "Y85": [4.16, 0.9, 4.5], "Y86": [3.44, 6.72, 4.57], "Y87": [11.41, 0.99, 10.36], "Y88": [11.44, 9.84, 0.88], "Y89": [5.53, 5.09, 10.64], "Y90": [0.03, 6.72, 2.7], "Y91": [8.31, 6.74, 4.47], "Y92": [8.25, 9.46, 2.32], "Y93": [2.88, 5.96, 8.52], "Y94": [5.84, 4.29, 4.56], "Y95": [0.21, 10.6, 7.73], "Y96": [4.86, 2.85, 7.46], "Y97": [8.44, 3.7, 10.05], "Y98": [0.1, 7.53, 6.05], "Y99": [5.78, 7.0, 2.2], "Y100": [7.98, 4.49, 1.81], "Y101": [2.11, 0.73, 1.7], "Y102": [7.55, 0.89, 4.58], "Y103": [3.33, 9.3, 6.91], "Y104": [0.04, 7.68, 9.42], "Cr105": [1.29, 2.04, 7.31]}}, "gap_in_hse06_ev": 5.01, "gap_in_r2scan_ev": 3.98, "levels": [{"charges": "+3/+2", "above_valence_edge_in_hse06_ev": 0.1, "below_conduction_edge_in_hse06_ev": 4.91, "above_valence_edge_in_r2scan_ev": -0.13}, {"charges": "+2/+1", "above_valence_edge_in_hse06_ev": 0.96, "below_conduction_edge_in_hse06_ev": 4.05, "above_valence_edge_in_r2scan_ev": 0.58}, {"charges": "+1/0", "above_valence_edge_in_hse06_ev": 2.46, "below_conduction_edge_in_hse06_ev": 2.55, "above_valence_edge_in_r2scan_ev": 1.89}, {"charges": "0/−1", "above_valence_edge_in_hse06_ev": 3.29, "below_conduction_edge_in_hse06_ev": 1.72, "above_valence_edge_in_r2scan_ev": 2.69}], "vertical_levels": [{"from_charge": "+3", "to_charge": "+2", "above_valence_edge_in_hse06_ev": 1.26, "below_conduction_edge_in_hse06_ev": 3.75}, {"from_charge": "+2", "to_charge": "+1", "above_valence_edge_in_hse06_ev": 2.16, "below_conduction_edge_in_hse06_ev": 2.85}, {"from_charge": "+1", "to_charge": "+2", "above_valence_edge_in_hse06_ev": -0.13, "below_conduction_edge_in_hse06_ev": 5.14, "notes_on_hse06": ["Here it lies within the valence band."]}, {"from_charge": "+1", "to_charge": "0", "above_valence_edge_in_hse06_ev": 4.07, "below_conduction_edge_in_hse06_ev": 0.94}, {"from_charge": "0", "to_charge": "+1", "above_valence_edge_in_hse06_ev": 0.57, "below_conduction_edge_in_hse06_ev": 4.44}, {"from_charge": "0", "to_charge": "−1", "above_valence_edge_in_hse06_ev": 4.85, "below_conduction_edge_in_hse06_ev": 0.16}, {"from_charge": "−1", "to_charge": "0", "above_valence_edge_in_hse06_ev": 1.54, "below_conduction_edge_in_hse06_ev": 3.47}], "u_by_charge_in_hse06_ev": {"+2": 0.87, "+1": 1.5, "0": 0.84}, "gained_by_the_glass_itself_in_hse06_ev": 0.25, "gained_by_the_glass_itself_in_r2scan_ev": 0.21, "states_in_hse06": [{"charge": "+3", "unpaired_electrons": 0, "lowest_of_the_charges_tried_at_fermi_levels": "below 0.10 eV", "formation_energy_in_r2scan_ev": 1.2, "correction_included_in_hse06_ev": 0.7, "bonds_of_the_added_Cr": "O at 1.61, O at 1.62, O at 1.63, O at 1.65 Å", "other_minima": [{"uncorrected_energy_over_this_in_hse06_ev": -0.23, "unpaired_electrons": 2, "carriers": "some trapped elsewhere in the film"}], "unpaired_electrons_tried_in_either_method": [0, 2], "starts": {"HSE06": 2, "r²SCAN": 18}, "largest_force_ev_per_angstrom": 0.039, "relaxed_positions_of_atoms_that_moved_over_0.15_angstrom": {"O1": [9.67, 11.06, 0.45], "O2": [5.81, 6.93, 4.42], "O3": [5.02, 6.86, 0.07], "O4": [5.73, 2.27, 5.38], "O5": [7.73, 8.82, -0.13], "O6": [5.64, 9.23, 6.53], "O7": [10.45, 11.32, 8.84], "O8": [7.63, 9.34, 8.41], "O9": [3.97, 4.24, 8.94], "O10": [5.37, 6.84, 9.03], "O11": [9.53, 3.06, 2.43], "O12": [8.09, 9.09, 4.25], "O13": [7.76, 5.37, 11.1], "O14": [10.03, 2.48, 8.54], "O15": [1.16, 4.83, 2.92], "O16": [7.57, 0.32, 9.23], "O17": [7.86, 6.62, 2.05], "O18": [1.07, 11.58, 11.43], "O19": [6.01, 9.17, 2.2], "O20": [0.04, 4.25, 5.96], "O21": [4.43, 3.75, 11.63], "O22": [1.07, 6.0, 7.83], "O23": [4.22, 1.51, 8.51], "O25": [1.23, 7.53, 4.57], "O26": [1.84, 2.86, 0.76], "O27": [6.0, 4.98, 6.64], "O28": [10.31, 6.08, 4.25], "O29": [8.2, 7.2, 6.33], "O30": [3.67, 7.16, 6.77], "O32": [2.68, 1.99, 6.32], "O33": [4.54, 10.0, 8.99], "O34": [1.23, 2.62, 9.26], "O35": [2.0, 0.17, 8.25], "O36": [5.73, 4.63, 2.39], "O37": [11.92, 2.03, 3.4], "O38": [7.53, 11.47, 6.29], "O39": [3.13, 11.35, 2.85], "O40": [10.3, 2.38, 11.36], "O43": [7.67, 2.7, 0.31], "O44": [10.45, 8.56, 10.56], "O45": [3.57, 4.63, 4.58], "O46": [10.81, 8.27, 7.23], "O47": [6.9, 11.76, 0.82], "O49": [1.63, 10.37, 5.86], "O50": [4.05, 11.61, 6.59], "O51": [3.87, 9.48, 11.63], "O52": [10.58, 5.58, 1.06], "O53": [5.74, 11.59, 3.7], "O54": [3.13, 2.33, 3.22], "O55": [10.34, -0.75, 6.09], "O56": [3.72, 9.01, 4.57], "O58": [1.81, 9.2, 8.72], "O59": [6.74, 3.28, 9.26], "O60": [-1.19, 5.36, 9.47], "O61": [0.3, 11.08, 2.84], "O62": [4.23, 0.66, -0.34], "O63": [8.8, 11.82, 3.13], "Y64": [11.62, 3.95, 8.08], "Y65": [6.13, 7.09, 6.99], "Y66": [10.73, 0.29, 4.21], "Y67": [2.92, 7.58, 0.61], "Y69": [5.86, 9.42, 4.41], "Y70": [9.24, 0.79, 7.44], "Y71": [6.2, 10.86, 7.88], "Y72": [2.83, 10.67, 10.2], "Y73": [8.96, 1.21, 1.2], "Y74": [3.04, 2.66, 10.48], "Y76": [8.77, 9.25, 6.44], "Y77": [11.48, 3.65, 1.38], "Y78": [1.68, 3.53, 4.58], "Y79": [5.67, 8.55, 10.37], "Y80": [6.25, 1.42, 10.69], "Y81": [1.82, 9.68, 3.8], "Y82": [8.85, 10.17, 10.05], "Y83": [9.9, 3.74, 4.48], "Y87": [11.44, 1.16, 10.04], "Y89": [5.67, 5.06, 10.43], "Y91": [8.27, 6.82, 4.23], "Y92": [8.22, 9.8, 2.01], "Y93": [3.11, 6.2, 8.62], "Y95": [0.25, 10.25, 7.52], "Y96": [5.44, 3.29, 7.59], "Y97": [8.88, 3.73, 10.05], "Y98": [-0.05, 6.68, 6.08], "Y100": [7.85, 4.4, 1.77], "Y101": [1.73, 0.97, 1.99], "Y104": [0.01, 7.26, 9.39], "Cr105": [3.17, 0.91, 7.42]}}, {"charge": "+2", "unpaired_electrons": 1, "carriers": "on or beside the defect", "lowest_of_the_charges_tried_at_fermi_levels": "above 0.10 eV and below 0.96 eV", "formation_energy_in_r2scan_ev": 1.06, "correction_included_in_hse06_ev": 0.25, "bonds_of_the_added_Cr": "O at 1.65, O at 1.66, O at 1.72, O at 1.73 Å", "atoms_with_most_spin": [{"atom": "Cr105", "spin": 0.96}], "other_minima": [{"uncorrected_energy_over_this_in_hse06_ev": 0.5, "unpaired_electrons": 3, "carriers": "some trapped elsewhere in the film"}], "unpaired_electrons_tried_in_either_method": [1, 3], "starts": {"HSE06": 2, "r²SCAN": 19}, "largest_force_ev_per_angstrom": 0.044, "relaxed_positions_of_atoms_that_moved_over_0.15_angstrom": {"O1": [9.66, 11.03, 0.48], "O2": [5.82, 6.92, 4.43], "O3": [5.02, 6.84, 0.08], "O5": [7.74, 8.81, -0.11], "O6": [5.67, 9.22, 6.54], "O7": [10.43, 11.31, 8.86], "O8": [7.61, 9.35, 8.44], "O9": [3.95, 4.27, 8.98], "O10": [5.38, 6.84, 9.04], "O11": [9.55, 3.05, 2.43], "O12": [8.1, 9.09, 4.27], "O13": [7.77, 5.37, 11.1], "O14": [10.05, 2.47, 8.54], "O15": [1.15, 4.81, 2.93], "O16": [7.55, 0.33, 9.25], "O17": [7.87, 6.62, 2.06], "O18": [1.06, 11.57, 11.45], "O19": [6.03, 9.16, 2.22], "O20": [0.06, 4.25, 5.97], "O21": [4.51, 3.65, 11.63], "O22": [1.08, 6.0, 7.84], "O23": [4.27, 1.47, 8.6], "O24": [3.53, 6.45, 2.36], "O25": [1.24, 7.51, 4.58], "O26": [1.87, 2.85, 0.76], "O27": [5.94, 4.96, 6.66], "O28": [10.32, 6.08, 4.27], "O29": [8.19, 7.19, 6.35], "O30": [3.68, 7.17, 6.77], "O31": [1.89, 6.7, 10.44], "O32": [2.77, 2.05, 6.29], "O33": [4.54, 9.95, 9.01], "O34": [1.25, 2.64, 9.25], "O35": [1.97, 0.11, 8.36], "O36": [5.76, 4.62, 2.39], "O37": [11.94, 2.02, 3.41], "O38": [7.54, 11.47, 6.31], "O39": [3.14, 11.33, 2.89], "O40": [10.32, 2.35, 11.36], "O43": [7.7, 2.7, 0.29], "O44": [10.45, 8.56, 10.57], "O45": [3.59, 4.63, 4.55], "O46": [10.8, 8.27, 7.24], "O47": [6.89, 11.77, 0.82], "O49": [1.61, 10.36, 5.87], "O50": [4.09, 11.6, 6.64], "O51": [3.88, 9.46, 11.65], "O52": [10.57, 5.55, 1.08], "O53": [5.75, 11.57, 3.73], "O54": [3.15, 2.31, 3.23], "O55": [10.35, -0.75, 6.11], "O58": [1.8, 9.11, 8.72], "O59": [6.74, 3.29, 9.24], "O60": [-1.19, 5.36, 9.47], "O61": [0.3, 11.07, 2.85], "O62": [4.21, 0.62, -0.25], "O63": [8.81, 11.82, 3.14], "Y64": [11.63, 3.97, 8.08], "Y65": [6.11, 7.07, 7.0], "Y66": [10.74, 0.28, 4.22], "Y67": [2.93, 7.57, 0.62], "Y68": [3.56, 4.17, 2.03], "Y69": [5.87, 9.42, 4.42], "Y70": [9.24, 0.79, 7.45], "Y71": [6.14, 10.92, 7.89], "Y72": [2.85, 10.68, 10.21], "Y73": [8.96, 1.2, 1.19], "Y74": [3.07, 2.64, 10.45], "Y75": [4.96, 11.0, 1.55], "Y76": [8.74, 9.25, 6.48], "Y77": [11.5, 3.63, 1.37], "Y78": [1.72, 3.5, 4.61], "Y79": [5.68, 8.55, 10.37], "Y80": [6.22, 1.44, 10.7], "Y81": [1.82, 9.68, 3.81], "Y82": [8.82, 10.18, 10.06], "Y87": [11.48, 1.15, 10.02], "Y89": [5.68, 5.05, 10.43], "Y91": [8.29, 6.83, 4.24], "Y92": [8.23, 9.79, 2.03], "Y93": [3.11, 6.25, 8.64], "Y95": [0.26, 10.25, 7.56], "Y96": [5.37, 3.24, 7.61], "Y97": [8.87, 3.72, 10.04], "Y98": [-0.04, 6.69, 6.08], "Y100": [7.87, 4.4, 1.77], "Y101": [1.76, 0.95, 2.0], "Y104": [0.02, 7.28, 9.39], "Cr105": [3.1, 0.92, 7.47]}}, {"charge": "+1", "unpaired_electrons": 2, "carriers": "on or beside the defect", "lowest_of_the_charges_tried_at_fermi_levels": "above 0.96 eV and below 2.46 eV", "formation_energy_in_r2scan_ev": 1.64, "correction_included_in_hse06_ev": 0.02, "bonds_of_the_added_Cr": "O at 1.74, O at 1.75, O at 1.79, O at 1.79 Å", "atoms_with_most_spin": [{"atom": "Cr105", "spin": 1.83}], "unpaired_electrons_tried_in_either_method": [0, 2], "starts": {"HSE06": 2, "r²SCAN": 17}, "largest_force_ev_per_angstrom": 0.041, "relaxed_positions_of_atoms_that_moved_over_0.15_angstrom": {"O1": [9.62, 10.99, 0.51], "O2": [5.82, 6.91, 4.42], "O3": [5.02, 6.84, 0.07], "O5": [7.73, 8.8, -0.11], "O6": [5.68, 9.21, 6.54], "O7": [10.39, 11.32, 8.87], "O8": [7.59, 9.37, 8.45], "O9": [3.95, 4.28, 8.97], "O10": [5.38, 6.84, 9.03], "O11": [9.54, 3.03, 2.42], "O12": [8.1, 9.09, 4.28], "O13": [7.77, 5.36, 11.09], "O14": [10.04, 2.48, 8.52], "O15": [1.15, 4.79, 2.92], "O16": [7.53, 0.33, 9.24], "O17": [7.87, 6.61, 2.05], "O18": [1.04, 11.55, 11.47], "O19": [6.02, 9.15, 2.22], "O20": [0.05, 4.27, 5.96], "O21": [4.51, 3.65, 11.61], "O22": [1.06, 6.03, 7.82], "O23": [4.34, 1.44, 8.67], "O25": [1.23, 7.5, 4.57], "O26": [1.88, 2.85, 0.76], "O27": [5.93, 4.95, 6.65], "O28": [10.32, 6.09, 4.26], "O29": [8.19, 7.19, 6.35], "O30": [3.68, 7.17, 6.76], "O31": [1.88, 6.7, 10.44], "O32": [2.76, 2.04, 6.22], "O33": [4.53, 9.94, 9.02], "O34": [1.23, 2.76, 9.3], "O35": [1.84, 0.15, 8.47], "O36": [5.76, 4.62, 2.38], "O37": [11.93, 2.01, 3.41], "O38": [7.53, 11.47, 6.31], "O39": [3.13, 11.32, 2.91], "O40": [10.33, 2.31, 11.34], "O43": [7.69, 2.7, 0.27], "O44": [10.44, 8.57, 10.56], "O45": [3.6, 4.62, 4.53], "O46": [10.79, 8.29, 7.25], "O47": [6.88, 11.77, 0.81], "O49": [1.6, 10.34, 5.87], "O50": [4.1, 11.56, 6.63], "O51": [3.87, 9.46, 11.65], "O52": [10.56, 5.52, 1.08], "O53": [5.74, 11.56, 3.73], "O54": [3.16, 2.3, 3.22], "O55": [10.34, -0.74, 6.12], "O58": [1.79, 9.07, 8.71], "O59": [6.74, 3.3, 9.23], "O60": [-1.22, 5.39, 9.47], "O61": [0.29, 11.06, 2.86], "O62": [4.18, 0.62, -0.18], "O63": [8.81, 11.81, 3.13], "Y64": [11.61, 4.0, 8.08], "Y65": [6.1, 7.05, 6.98], "Y66": [10.73, 0.28, 4.22], "Y67": [2.93, 7.58, 0.61], "Y68": [3.54, 4.16, 2.04], "Y69": [5.86, 9.42, 4.43], "Y70": [9.22, 0.79, 7.45], "Y71": [6.09, 10.95, 7.87], "Y72": [2.83, 10.71, 10.2], "Y73": [8.95, 1.18, 1.17], "Y74": [3.08, 2.64, 10.43], "Y75": [4.94, 11.0, 1.56], "Y76": [8.73, 9.25, 6.5], "Y77": [11.5, 3.6, 1.37], "Y78": [1.74, 3.45, 4.65], "Y79": [5.67, 8.55, 10.36], "Y80": [6.18, 1.44, 10.68], "Y81": [1.82, 9.67, 3.81], "Y82": [8.79, 10.2, 10.06], "Y87": [11.54, 1.15, 9.97], "Y89": [5.68, 5.05, 10.41], "Y91": [8.28, 6.83, 4.23], "Y92": [8.22, 9.77, 2.03], "Y93": [3.1, 6.25, 8.64], "Y95": [0.28, 10.29, 7.58], "Y96": [5.34, 3.21, 7.6], "Y97": [8.87, 3.71, 10.04], "Y98": [-0.06, 6.71, 6.08], "Y100": [7.87, 4.39, 1.76], "Y101": [1.77, 0.94, 2.0], "Y104": [0.04, 7.32, 9.37], "Cr105": [3.08, 0.92, 7.51]}}, {"charge": "0", "unpaired_electrons": 3, "carriers": "on or beside the defect", "lowest_of_the_charges_tried_at_fermi_levels": "above 2.46 eV and below 3.29 eV", "formation_energy_in_r2scan_ev": 3.54, "bonds_of_the_added_Cr": "O at 1.90, O at 1.92, O at 1.94, O at 1.96, O at 2.27 Å", "atoms_with_most_spin": [{"atom": "Cr105", "spin": 2.78}], "unpaired_electrons_tried_in_either_method": [1, 3], "starts": {"HSE06": 1, "r²SCAN": 19}, "largest_force_ev_per_angstrom": 0.029, "relaxed_positions_of_atoms_that_moved_over_0.15_angstrom": {"O1": [9.97, 11.31, 0.16], "O2": [5.76, 6.91, 4.44], "O6": [5.68, 9.17, 6.61], "O7": [10.32, 11.19, 8.81], "O8": [7.39, 9.33, 8.64], "O9": [3.76, 4.28, 9.01], "O10": [5.29, 6.81, 9.02], "O11": [9.56, 3.04, 2.45], "O12": [8.03, 9.03, 4.35], "O13": [7.76, 5.37, 11.11], "O14": [10.02, 2.36, 8.58], "O15": [1.15, 4.84, 2.98], "O16": [7.46, 0.31, 9.26], "O17": [7.91, 6.62, 2.13], "O18": [1.18, 11.57, 11.46], "O20": [0.09, 4.09, 6.0], "O21": [4.48, 3.73, 11.63], "O22": [1.01, 5.74, 7.91], "O23": [4.18, 1.24, 8.93], "O25": [1.25, 7.6, 4.57], "O26": [1.85, 2.92, 0.74], "O27": [5.77, 4.81, 6.7], "O28": [10.39, 6.12, 4.41], "O29": [8.01, 7.1, 6.41], "O30": [3.68, 7.11, 6.69], "O31": [1.84, 6.99, 10.39], "O32": [3.03, 2.29, 6.31], "O33": [4.4, 9.8, 9.0], "O34": [1.38, 2.12, 8.97], "O35": [1.95, -0.61, 8.4], "O36": [5.79, 4.62, 2.4], "O37": [11.97, 2.01, 3.46], "O38": [7.38, 11.47, 6.37], "O39": [3.16, 11.33, 2.92], "O40": [10.38, 2.41, 11.34], "O43": [7.74, 2.68, 0.31], "O44": [10.41, 8.51, 10.56], "O45": [3.62, 4.67, 4.45], "O46": [10.5, 8.16, 7.26], "O47": [7.03, 11.7, 0.84], "O48": [9.42, 1.77, 5.44], "O49": [1.06, 10.81, 5.52], "O50": [3.97, 11.57, 6.65], "O51": [3.96, 9.59, 11.66], "O52": [10.56, 5.57, 1.14], "O53": [5.77, 11.53, 3.77], "O54": [3.19, 2.31, 3.23], "O55": [10.08, -0.87, 6.14], "O56": [3.63, 9.08, 4.69], "O57": [10.06, 8.49, 1.93], "O58": [1.49, 8.38, 7.82], "O59": [6.57, 3.24, 9.25], "O60": [-1.17, 5.19, 9.47], "O61": [0.3, 11.11, 2.72], "O62": [4.28, 0.76, 0.07], "Y64": [11.68, 3.73, 8.05], "Y65": [5.94, 6.95, 6.96], "Y66": [10.92, 0.15, 4.34], "Y68": [3.55, 4.21, 2.07], "Y69": [5.79, 9.4, 4.5], "Y70": [9.13, 0.71, 7.46], "Y72": [3.07, 11.05, 10.28], "Y73": [9.05, 1.18, 1.21], "Y74": [3.04, 2.68, 10.46], "Y75": [5.02, 11.03, 1.65], "Y76": [8.52, 9.17, 6.63], "Y77": [11.51, 3.64, 1.42], "Y78": [1.82, 3.43, 4.71], "Y80": [6.21, 1.48, 10.72], "Y81": [1.79, 9.75, 3.76], "Y82": [8.7, 10.23, 10.12], "Y84": [9.15, 7.09, 0.3], "Y85": [4.12, 0.9, 4.68], "Y87": [11.38, 0.92, 10.08], "Y89": [5.64, 5.04, 10.36], "Y92": [8.19, 9.73, 2.19], "Y93": [2.98, 6.35, 8.58], "Y95": [0.12, 10.16, 7.44], "Y96": [5.01, 3.09, 7.59], "Y97": [8.87, 3.67, 10.03], "Y98": [0.11, 6.8, 6.21], "Y101": [1.83, 0.98, 2.01], "Y104": [-0.11, 7.18, 9.35], "Cr105": [2.77, 0.93, 7.64]}}, {"charge": "−1", "unpaired_electrons": 4, "carriers": "on or beside the defect", "lowest_of_the_charges_tried_at_fermi_levels": "above 3.29 eV", "formation_energy_in_r2scan_ev": 6.23, "correction_included_in_hse06_ev": 0.16, "bonds_of_the_added_Cr": "O at 1.96, O at 1.99, O at 2.10, O at 2.23 Å", "atoms_with_most_spin": [{"atom": "Cr105", "spin": 3.68}], "unpaired_electrons_tried_in_either_method": [0, 2, 4], "starts": {"HSE06": 1, "r²SCAN": 16}, "largest_force_ev_per_angstrom": 0.037, "relaxed_positions_of_atoms_that_moved_over_0.15_angstrom": {"O1": [9.97, 11.31, 0.15], "O2": [5.75, 6.91, 4.42], "O6": [5.68, 9.17, 6.61], "O7": [10.27, 11.2, 8.81], "O8": [7.34, 9.36, 8.66], "O9": [3.76, 4.27, 8.99], "O10": [5.27, 6.81, 8.99], "O11": [9.56, 3.02, 2.46], "O12": [8.01, 9.05, 4.35], "O14": [10.01, 2.38, 8.57], "O15": [1.14, 4.86, 2.96], "O16": [7.48, 0.34, 9.25], "O17": [7.92, 6.66, 2.14], "O18": [1.18, 11.58, 11.44], "O20": [0.09, 4.04, 5.99], "O21": [4.52, 3.71, 11.59], "O22": [0.99, 5.75, 7.89], "O23": [4.49, 1.24, 9.07], "O25": [1.25, 7.6, 4.52], "O26": [1.88, 2.96, 0.73], "O27": [5.73, 4.79, 6.69], "O29": [7.98, 7.12, 6.42], "O30": [3.65, 7.1, 6.66], "O31": [1.85, 7.01, 10.34], "O32": [3.1, 2.38, 6.26], "O33": [4.37, 9.79, 8.96], "O34": [1.35, 2.17, 8.99], "O35": [1.85, -0.62, 8.45], "O36": [5.82, 4.63, 2.38], "O37": [11.99, 2.01, 3.41], "O38": [7.35, 11.49, 6.39], "O39": [3.17, 11.32, 2.93], "O40": [10.4, 2.4, 11.34], "O43": [7.76, 2.71, 0.31], "O44": [10.41, 8.5, 10.56], "O46": [10.46, 8.18, 7.27], "O47": [7.01, 11.71, 0.8], "O49": [0.99, 10.75, 5.46], "O50": [3.94, 11.55, 6.6], "O52": [10.5, 5.53, 1.18], "O53": [5.78, 11.53, 3.75], "O54": [3.21, 2.31, 3.2], "O55": [10.04, -0.84, 6.13], "O56": [3.62, 9.07, 4.67], "O57": [10.06, 8.5, 1.92], "O58": [1.44, 8.38, 7.71], "O59": [6.65, 3.31, 9.24], "O60": [-1.18, 5.22, 9.47], "O61": [0.32, 11.12, 2.68], "O62": [4.17, 0.79, 0.18], "Y64": [11.67, 3.74, 8.04], "Y65": [5.91, 6.93, 6.93], "Y66": [10.94, 0.15, 4.31], "Y68": [3.57, 4.2, 2.04], "Y69": [5.77, 9.41, 4.5], "Y70": [9.11, 0.74, 7.46], "Y72": [3.08, 11.1, 10.23], "Y73": [9.04, 1.19, 1.19], "Y74": [3.07, 2.66, 10.44], "Y75": [5.01, 11.04, 1.63], "Y76": [8.46, 9.2, 6.64], "Y77": [11.52, 3.61, 1.44], "Y78": [1.84, 3.42, 4.69], "Y80": [6.17, 1.52, 10.69], "Y81": [1.78, 9.75, 3.72], "Y82": [8.65, 10.29, 10.13], "Y84": [9.15, 7.11, 0.29], "Y85": [4.13, 0.91, 4.69], "Y87": [11.38, 0.91, 10.06], "Y89": [5.66, 5.05, 10.33], "Y92": [8.18, 9.72, 2.19], "Y93": [2.98, 6.32, 8.55], "Y95": [0.08, 10.18, 7.42], "Y96": [4.99, 3.04, 7.58], "Y97": [8.86, 3.69, 10.03], "Y98": [0.13, 6.88, 6.21], "Y101": [1.9, 0.97, 1.95], "Y104": [-0.12, 7.19, 9.32], "Cr105": [2.54, 0.96, 7.53]}}]}